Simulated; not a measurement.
{"formula": "KCoOsP2", "space_group": "I-4m2", "property": "electric field gradients and quadrupole couplings", "method": {"name": "r²SCAN", "program": "dft", "known_error": "These runs use's own PAW data, which differ from the ground state's."}, "notes": ["The gradients are for atoms at rest. Vzz is the tensor's principal value of largest size. A coupling is the size of eQVzz/h, for the isotope's tabulated quadrupole moment Q (Stone, IAEA, INDC(NDS)-0833, 2021).", "Spin–orbit coupling is left out, which can move the gradients at and beside Os. In our tests it moved some heavy elements' by next to nothing, and Bi's in Bi₂Se₃ by over half.", "We haven't compared a gradient at Os with measurement, so the known error doesn't cover it."], "caution": "Some of these results are doubtful; see the notes after them.", "structure": {"cell": {"a": 3.808, "c": 13.231}, "sites": [["K", "2a", 0, 0, 0], ["Co", "2c", 0, 0.5, 0.25], ["Os", "2d", 0, 0.5, 0.75], ["P", "4e", 0, 0, 0.343]], "relaxed_in": "r²SCAN", "starting_structure": "a calculated one from the Alexandria database"}, "values": {"sites": {"K": {"Vzz_1e21_V_per_m2": -1.4, "asymmetry": 0.0, "isotope": "39K", "quadrupole_coupling_size_MHz": 2.04, "highest_NQR_line_MHz": 1.02}, "Co": {"Vzz_1e21_V_per_m2": -0.46, "asymmetry": 0.0, "isotope": "59Co", "quadrupole_coupling_size_MHz": 4.67, "highest_NQR_line_MHz": 1.0}, "Os": {"Vzz_1e21_V_per_m2": 18.8, "asymmetry": 0.0, "Vzz_axis": "along c", "isotope": "189Os", "quadrupole_coupling_size_MHz": 390, "highest_NQR_line_MHz": 195}, "P": {"Vzz_1e21_V_per_m2": -3.02, "asymmetry": 0.91}}}, "ground_state": {"method": "r²SCAN", "program": "dft", "energy_above_hull_meV_per_atom": 0, "magnetic_order": "none"}, "notes_on_the_results": {"notes": ["By Löwdin's projections in the DFT code, Os's d orbitals hold 7.22 electrons, and dxy + dx²−y² − (dxz + dyz)/2 − dz² is −0.27, with z along the axis of Vzz. These counts move charge from anions to cations, so they compare only between sites with like neighbours, and to about 0.03 electron. A positive imbalance makes Vzz more positive, but uneven p orbitals, which aren't counted, often outweigh it.", "At K, Co and P, a coarser mesh of k-points may change the gradient by up to a quarter, or by 0.04 × 10²¹ V/m² where it is small.", "Where the asymmetry is near 1, Vzz's sign and axis say little."]}, "run_times": {"this_property": ["r²SCAN single point with electric field gradients (5 atoms, 4,096 k-points): 90 s on 4 vCPUs (Intel Xeon).", "r²SCAN single point with electric field gradients on a coarser k-mesh as a check (5 atoms, 1,944 k-points): 39 s on 4 vCPUs (Intel Xeon).", "r²SCAN single point (5 atoms, 972 k-points): 21 s on 4 vCPUs (Intel Xeon).", "Together these used 10 vCPU-minutes."]}}